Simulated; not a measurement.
{"formula": "SrEuI2F2", "space_group": "P4mm", "property": "one free layer's structure and bands, and the energy to peel it off the crystal", "method": {"name": "r²SCAN+rVV10, with HSE06 for the gap that is marked so", "program": "our DFT code", "known_error": "Layers with moments or a Hubbard U are all but untested against measurement, and in our tests of r²SCAN+rVV10 on others its exfoliation energies lay within the wide scatter of measurements for three crystals and 35% under the one measurement for a fourth, the gaps of 11 monolayers were on average a fifth narrower than tunnelling spectra give on a substrate (which itself narrows them), and the ionisation energies of three dichalcogenides were within 0.15 eV of the usual values on a substrate, so that with the narrow gaps their affinities came out 0.4 to 0.6 eV too large, while wide-gap BN's ionisation energy was 1.5 eV too small. Those tests were all without HSE06."}, "notes": ["The layer is polar, so its ionisation energies and affinities are for its lower face and then its upper one, by the heights in its structure.", "The layer's other figures leave out spin–orbit coupling.", "The free layer keeps the order of spins that it has within the crystal, and no other was tried.", "The shortest contact between the crystal's layers is I–I.", "The layer was relaxed with about 14 Å of vacuum between its images, keeping its symmetry, and wasn't tested for distortions or unstable vibrations. Its cell is converged to about 0.3% by its stress, with any steps made between relaxations in fixed cells.", "The space group and the ground state are the bulk crystal's, as are the sizes of the errors in the later notes, though their warnings about the method hold for the layer too.", "The remaining notes are on the crystal's structure and ground state.", "r²SCAN can make the volume of a compound of divalent Eu 5% too small.", "r²SCAN puts europium's filled 4f states too high, so the real gap may be much wider than r²SCAN's.", "With spin–orbit coupling a gap in r²SCAN+rVV10 is usually too narrow, so it needn't be nearer the real one than the gap without.", "r²SCAN+rVV10 can choose the wrong magnetic order, or give one to a crystal that really has none."], "caution": "Some of these results are doubtful; see the notes after them.", "structure": {"free_layer": {"layer_group_in_its_standard_setting": "p4mm", "cell": {"a": 4.186, "b": 4.186, "gamma": 90.0}, "columns": ["element", "x", "y", "height_Å", "moment_within_its_sphere_μB"], "atoms": [["Sr", 0.0, 0.0, -1.328, 0.0], ["Eu", 0.5, 0.5, 1.384, 6.77], ["I", 0.5, 0.5, -2.983, 0.0], ["I", 0.0, 0.0, 2.983, -0.03], ["F", 0.0, 0.5, 0.017, -0.01], ["F", 0.5, 0.0, 0.017, -0.01]], "relaxed_in": "r²SCAN+rVV10"}, "bulk_crystal": {"cell": {"a": 4.221, "c": 8.777}, "sites": [["Sr", "1a", 0, 0, 0], ["Eu", "1b", 0.5, 0.5, 0.3053], ["I", "1a", 0, 0, 0.4808], ["I", "1b", 0.5, 0.5, 0.8167], ["F", "2c", 0.5, 0, 0.151]], "relaxed_in": "r²SCAN+rVV10", "starting_structure": "a calculated one from the Open Quantum Materials Database"}}, "values": {"exfoliation_energy_meV_per_Å2": 15.6, "exfoliation_energy_meV_per_atom": 46, "layer_band_gap_eV": 1.64, "layer_gap_is_direct": null, "layer_least_direct_gap_within_one_spin_eV": 1.7, "layer_least_direct_gap_at": "Γ", "layer_band_gap_hse06_eV": 3.69, "layer_band_gap_with_spin_orbit_eV": 1.39, "layer_ionisation_energy_eV": [3.84, 3.82], "layer_electron_affinity_eV": [2.2, 2.17], "layer_step_in_vacuum_level_eV": 0.03, "layer_magnetic_order": "ferromagnetic", "layer_net_moment_μB_per_formula_unit": 7.0, "layer_thickness_between_outermost_nuclei_Å": 5.97, "layer_strain_when_freed_percent": -0.8, "layer_spacing_in_the_crystal_Å": 8.78, "shortest_contact_between_layers_Å": 4.19}, "ground_state": {"method": "r²SCAN+rVV10", "program": "our DFT code", "energy_above_hull_meV_per_atom": 0, "magnetic_order": "ferromagnetic", "kind_of_order_is_decided_in_this_method": false}, "notes_on_the_results": {"notes": ["The layer's gap comes out indirect, with its valence top at M and its conduction bottom at Γ, but by under 0.1 eV, too little for the method to settle.", "In HSE06, by our DFT code, at the same positions and without spin–orbit coupling or a dipole correction, the layer's gap is 3.69 eV. With divalent europium this gap depends on the code: VASP's is usually about 0.3 eV narrower than our DFT code's. The crystal's gap in HSE06 is 3.59 eV.", "In our DFT code's r²SCAN+rVV10, with no dipole correction, the layer's gap is 1.39 eV with spin–orbit coupling and 1.64 eV without. The run with the coupling was started with the spins along the layer's normal.", "The remaining notes are on the crystal's structure and ground state.", "The magnetic order is undecided, since the lowest states are too close to rank with confidence.", "The gap depends on the order: in r²SCAN+rVV10 and on the same k-points, another state, with opposed spins and no net moment, has a gap that is 0.10 eV wider."]}, "run_times": {"this_property": ["Our DFT code, r²SCAN+rVV10 single point, 4 runs (6 atoms, spin-polarised): from 21 s to 40 s (both of those: 144 k-points) on 4 vCPUs (Intel Xeon), summing to 1.8 min.", "Our DFT code, r²SCAN+rVV10 relaxation in a fixed cell, 3 runs (6 atoms, 36 k-points, spin-polarised, cell with vacuum, 5 steps): 37 to 38 s each on 4 vCPUs (Intel Xeon), summing to 1.9 min.", "Our DFT code, r²SCAN+rVV10 single point with band energies, 2 runs (6 atoms, 36 k-points, bands at 42 k-points, spin-polarised, cell with vacuum): 26 to 31 s each on 16 vCPUs (Intel Xeon).", "Our DFT code, r²SCAN+rVV10 single point with band energies, 3 runs (6 atoms, spin-polarised, cell with vacuum): from 28 s (25 k-points, bands at 12 k-points) to 38 s (36 k-points, bands at 13 k-points) on 4 vCPUs (Intel Xeon), summing to 1.7 min.", "Our DFT code, HSE06 single point with band energies, 2 runs (6 atoms, bands at 2 k-points, spin-polarised): 22 s (75 k-points) and 83 s (36 k-points) on 16 vCPUs (Intel Xeon).", "Our DFT code, r²SCAN+rVV10+SOC single point with band energies, 2 runs (6 atoms, 25 k-points, cell with vacuum): 9 s (with a search for the band edges over many further k-points) and 10 s (bands at 12 k-points) on 16 vCPUs (AMD EPYC).", "Together these used 70 vCPU-minutes."]}}